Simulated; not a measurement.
{"formula": "Ti2TeS3", "space_group": "Pm", "property": "plasma frequency and Fermi velocity", "method": {"name": "r²SCAN+rVV10", "program": "The DFT code and BoltzTraP2 26.3.1", "known_error": "In our tests on 28 metals, its plasma frequencies missed the measured ones by 13% in the median and were mostly too high, most of all in the magnets Fe and FeSn, at 1.7 and 2.6 times the measured."}, "notes": ["BoltzTraP2 interpolated the bands from 3164 irreducible k-points. The sums over the Fermi surface are at 300 K, without spin–orbit coupling. The plasma frequency is Drude's, unscreened. All electrons are taken to have one mean free path λ, which isn't calculated. Correlations that make electrons heavier are left out."], "caution": "Some of these results are doubtful; see the notes after them.", "values": {"plasma_frequency_eV": 1.43, "rms_fermi_velocity_1e5_m_per_s": 2.66, "resistivity_times_mean_free_path_1e-16_ohm_m2": 72.1, "lowest_plasma_frequency_eV": 0.52, "highest_plasma_frequency_eV": 1.95, "resistivity_times_mean_free_path_along_best_axis_1e-16_ohm_m2": 45.4, "resistivity_times_mean_free_path_along_worst_axis_1e-16_ohm_m2": 301}, "structure": {"cell": {"a": 6.074, "b": 3.451, "c": 6.22, "beta": 89.69}, "sites": [["Ti", "1a", 0, 0, 0], ["Ti", "1b", 0.4778, 0.5, 0.0045], ["Te", "1a", 0.6595, 0, 0.6991], ["S", "1a", 0.3215, 0, 0.2223], ["S", "1b", 0.1564, 0.5, 0.7723], ["S", "1b", 0.8163, 0.5, 0.2075]], "relaxed_in": "r²SCAN+rVV10", "starting_structure": "a calculated one from the Open Quantum Materials Database"}, "ground_state": {"method": "r²SCAN+rVV10", "program": "dft", "energy_above_hull_meV_per_atom": 44, "magnetic_order": "none"}, "notes_on_the_results": {"notes": ["The plasma frequency is 1.95 eV along b, 1.43 at 3° from a and 0.52 at 3° from the normal to the ab plane, with a root mean square of 1.43. On their own k-mesh, these sums have 0.24 states per eV and atom at the Fermi level.", "The resistivity times λ is 45.4 × 10⁻¹⁶ Ω m² along b, 61.6 at 4° from a and 301 at 4° from the normal to the ab plane, with a harmonic mean of 72.1.", "In this method it has few carriers, whose number rests on a slight overlap of the bands, so these figures are only rough."]}, "run_times": {"this_property": ["r²SCAN+rVV10 single point with band energies, 8 runs (6 atoms, 350 k-points): from 6 s (bands at 168 k-points) to 23 s (bands at 1,582 k-points) on 16 vCPUs (AMD EPYC), summing to 2.0 min.", "BoltzTraP2, band interpolation and Boltzmann transport, 3 runs (6 atoms, 4 bands): from 3 s (168 irreducible k-points) to 7 s (1,110 irreducible k-points) on 4 vCPUs (AMD EPYC), summing to 13 s.", "BoltzTraP2, band interpolation and Boltzmann transport (6 atoms, 4 bands, 3,164 irreducible k-points): 18 s on 32 vCPUs (AMD EPYC).", "Together these used 42 vCPU-minutes."]}}